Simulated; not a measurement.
{"formula": "Zr3TiAs2", "space_group": "Immm", "property": "Bader charges", "method": {"name": "r²SCAN, with Bader's analysis of the density", "program": "our DFT code", "known_error": "In our tests on over 100 crystals, our DFT code's and VASP's mean charges of an element differed by 0.01 e in the median, and by about 0.3 e at most, in perchlorates, where our DFT code's match a calculation with all the electrons."}, "notes": ["Sites are numbered by element in the order of the structure's list, and are given only where an element's atoms differ by 0.05 e or more.", "A Bader charge is not an oxidation state: in a salt it's usually smaller, and in an alloy it also counts how the atoms share the space.", "Our own script averages the atoms' charges, and gives any maximum of the density on a bond between two like atoms of a non-metal or metalloid to those atoms.", "Electrons between the atoms, as in an electride, count as an atom's unless the density has a maximum there."], "caution": "The crystal's structure or ground state is in some doubt; see the notes after the results.", "structure": {"cell": {"a": 3.813, "b": 3.923, "c": 15.06}, "sites": [["Zr", "2a", 0, 0, 0], ["Zr", "4j", 0.5, 0, 0.179], ["Ti", "2c", 0.5, 0.5, 0], ["As", "4j", 0.5, 0, 0.3661]], "relaxed_in": "r²SCAN", "starting_structure": "a calculated one from the Alexandria database"}, "values": {"mean_charges_e": {"Zr": 1.06, "Ti": 0.68, "As": -1.93}, "charges_of_unlike_sites_e": {"Zr1": 0.68, "Zr2": 1.25}, "mean_basin_volumes_Å3": {"Zr": 16.7, "Ti": 13.0, "As": 24.8}}, "ground_state": {"method": "r²SCAN", "program": "our DFT code", "energy_above_hull_meV_per_atom": 20, "magnetic_order": "antiferromagnetic"}, "notes_on_the_results": {"notes": ["The remaining notes are on the crystal's structure and ground state.", "Only some starts reach its moments, and DFT often gives such a metal moments that the real one lacks, so this one's may not be real."]}, "run_times": {"this_property": ["Our DFT code, r²SCAN single point with Bader charges (12 atoms, 400 k-points, spin-polarised): 78 s on 16 vCPUs (AMD EPYC)."]}}